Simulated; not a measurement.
{"formula": "Ca6PtSb2", "space_group": "P-62m", "property": "magnetic moments under pressure", "method": {"name": "r²SCAN+rVV10, from cells of slightly less and more volume with the shape and atoms relaxed, at 0 K", "program": "dft", "known_error": "In our tests of r²SCAN on three strongly magnetic metals, the net moment's fall with pressure was within 12% of the measured one in two of them, but three times too small in YFe₂, and in 29 crystals whose d ln m/d ln V was 1 or more, another meta-GGA found no magnetic order in half, and typically differed by a factor of two in the rest."}, "notes": ["The values leave out spin–orbit coupling."], "caution": "The crystal's structure or ground state is in some doubt; see the notes after the results.", "values": {"log_moment_slope_with_log_volume": 0.63, "hydrostatic_bulk_modulus_GPa": 43.6}, "structure": {"cell": {"a": 8.226, "c": 4.483}, "sites": [["Ca", "3f", 0.4041, 0, 0], ["Ca", "3g", 0.7567, 0, 0.5], ["Pt", "1a", 0, 0, 0], ["Sb", "2d", "1/3", "2/3", 0.5]], "relaxed_in": "r²SCAN+rVV10", "starting_structure": "a calculated one from the Alexandria database"}, "ground_state": {"method": "r²SCAN+rVV10", "program": "dft", "energy_above_hull_meV_per_atom": 47, "magnetic_order": "ferromagnetic", "kind_of_order_is_decided_in_this_method": false}, "notes_on_the_results": {"notes": ["With 2% less and more volume (steps of 0.02 in ln V), and the shape and atoms relaxed, in the same magnetic order, the pressure changes by +0.91 and −0.84 GPa, which is a bulk modulus of 43.6 GPa. Each 1% of volume changes a by 0.33% and c by 0.34%.", "The integral of the spin density's size, which is 0.10 μB per atom, changes by −1.22% when squeezed and by +1.31% when stretched, so d ln m/d ln V is 0.63. The net moment changes by −0.005 and +0.006 μB per formula unit.", "The remaining notes are on the crystal's structure and ground state.", "The magnetic order is undecided, since a rougher run with opposed spins, which are slight within the atomic spheres, ended near or below parallel spins and wasn't followed up. DFT often gives a metal weak moments that the real one lacks, so this one's may not be real."]}, "run_times": {"this_property": ["r²SCAN+rVV10 relaxation in a fixed cell, 5 runs (9 atoms, 396 k-points, spin-polarised): from 18 s (2 steps) to 54 s (1 step) on 16 vCPUs, summing to 3.3 min."]}}